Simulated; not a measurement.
{"formula": "Sr2La3Co4FeO15", "space_group": "R3m", "property": "relaxed structure and formation energy", "method": {"name": "r²SCAN+U (U = 2.3 eV on Co and 2.5 eV on Fe)", "program": "dft", "known_error": "On oxides and halides with a U in our tests, it missed measured formation enthalpies by 0.03 eV per atom and volumes by 1% on average. Its competing phases and elements may have used any of our builds. Put on one zero, their energies agreed within 0.13 meV per atom in nine of ten, but about one magnetic run in fifty ended in another state."}, "notes": ["A learned potential took the relaxation's first steps, and DFT finished it. No distortion of lower symmetry was looked for, except any that an order of spins or orbitals brings, so the crystal may be unstable against one.", "The hull is built from a list of measured and predicted phases of these elements, in the same method. Most of those were relaxed by a learned potential and then loosely by DFT, which in a few left the potential's cell as it was.", "The energies of the metals with a U, and of O₂, F₂ and Cl₂, each have a shift that is fitted to measured formation enthalpies.", "The states at the Fermi level are averaged over about 0.1 eV.", "A label such as Sr1 counts that element's sites, in the structure's order.", "The formation energy is relative to fcc Sr (ferromagnetic in r²SCAN, unlike the real metal; the moments lower that metal by about 8 meV per Sr atom), double hcp La, Co's fitted energy, Fe's fitted energy and O₂'s fitted energy.", "Our list of phases has no other structure of this formula, so none was compared.", "The relaxed crystal is itself among the listed phases, one from the Materials Project.", "r²SCAN+U can choose the wrong magnetic order, or give one to a crystal that really has none."], "caution": "Some of these results are doubtful; see the notes after them.", "values": {"formation_energy_eV_per_atom": -2.352, "energy_above_hull_meV_per_atom": 22, "band_gap_eV": 0.0, "states_at_fermi_level_per_eV_per_atom": 0.08, "unenhanced_sommerfeld_coefficient_mJ_per_K2_per_mol_of_atoms": 0.19, "density_g_per_cm3": 6.6, "volume_Å3_per_atom": 11.3, "magnetic_order": "ferromagnetic", "kind_of_order_is_decided_in_this_method": true, "net_moment_μB_per_formula_unit": 11.0, "dimensions_of_bonding": 3, "is_polar": true, "nearest_neighbours_Å": {"Co–O": 1.91, "Fe–O": 1.93, "La–O": 2.65, "Sr–O": 2.71}, "neighbours": {"Sr1 and Sr2": "12 O at 2.71 to 2.76 Å [SrO₁₂ cuboctahedron]", "La1, La2 and La3": "12 O at 2.65 to 2.76 Å [LaO₁₂ cuboctahedron]", "Co1, Co2, Co3 and Co4": "6 O at 1.91 to 1.93 Å [CoO₆ octahedron]", "Fe": "6 O at 1.93 Å [FeO₆ octahedron]", "O1 and O4": "1 Co at 1.91 Å, 1 Fe at 1.93 Å (Co–O–Fe 180°), 2 Sr at 2.71 to 2.73 Å and 2 La at 2.71 to 2.76 Å", "O2 and O5": "2 Co at 1.91 to 1.93 Å (177° apart), 3 La at 2.65 to 2.71 Å and 1 Sr at 2.75 to 2.76 Å", "O3": "2 Co at 1.91 and 1.93 Å (180° apart), 2 La at 2.67 and 2.70 Å and 2 Sr at 2.71 Å"}, "shortest_distances_of_other_pairs_Å": {"La–Co": 3.27, "Sr–Co": 3.31, "Sr–Fe": 3.32, "La–Fe": 3.33, "Sr–La": 3.81, "Co–Fe": 3.83, "Co–Co": 3.83, "La–La": 3.85}, "lowest_mixture_of_other_formulas": [{"formula": "La2CoFeO6", "space_group": "P2_1/c", "share_of_atoms": 0.4, "formation_energy_eV_per_atom": -2.707, "structure_is_from": "the Materials Project"}, {"formula": "Sr6Co5O15", "space_group": "R3", "share_of_atoms": 0.208, "formation_energy_eV_per_atom": -2.112, "structure_is_from": "the Materials Project"}, {"formula": "SrCo3O6", "space_group": "C2", "share_of_atoms": 0.16, "formation_energy_eV_per_atom": -1.619, "structure_is_by_analogy": true}, {"formula": "La2O2(O2)", "space_group": "C2/m", "share_of_atoms": 0.12, "formation_energy_eV_per_atom": -3.24, "structure_is_by_analogy": true}, {"formula": "SrCo2O4", "space_group": "Pmmn", "share_of_atoms": 0.112, "formation_energy_eV_per_atom": -1.83, "structure_is_by_analogy": true}], "energy_above_that_mixture_meV_per_atom": 22}, "structure": {"cell": {"a": 5.425, "c": 33.255}, "sites": [["Sr", "3a", 0, 0, 0], ["Sr", "3a", 0, 0, 0.1994], ["La", "3a", 0, 0, 0.3988], ["La", "3a", 0, 0, 0.6013], ["La", "3a", 0, 0, 0.7993], ["Co", "3a", 0, 0, 0.0997], ["Co", "3a", 0, 0, 0.2997], ["Co", "3a", 0, 0, 0.4997], ["Co", "3a", 0, 0, 0.6996], ["Fe", "3a", 0, 0, 0.8996], ["O", "9b", 0.1659, 0.8341, 0.5328], ["O", "9b", 0.1639, 0.8361, 0.7343], ["O", "9b", 0.1659, 0.8341, 0.3327], ["O", "9b", 0.1674, 0.8326, 0.933], ["O", "9b", 0.1705, 0.8295, 0.1321]], "relaxed_in": "r²SCAN+U (U = 2.3 eV on Co and 2.5 eV on Fe)", "before_relaxation": {"source": "a calculated one from the Materials Project", "space_group": "R3m", "cell": {"a": 5.499, "c": 33.403}, "sites": [["Sr", "3a", 0, 0, 0], ["Sr", "3a", 0, 0, 0.2001], ["La", "3a", 0, 0, 0.3995], ["La", "3a", 0, 0, 0.5997], ["La", "3a", 0, 0, 0.7992], ["Co", "3a", 0, 0, 0.0999], ["Co", "3a", 0, 0, 0.3], ["Co", "3a", 0, 0, 0.4997], ["Co", "3a", 0, 0, 0.6984], ["Fe", "3a", 0, 0, 0.8995], ["O", "9b", 0.1632, 0.8368, 0.5325], ["O", "9b", 0.1631, 0.8369, 0.7351], ["O", "9b", 0.1638, 0.8362, 0.3337], ["O", "9b", 0.1693, 0.8307, 0.934], ["O", "9b", 0.1725, 0.8275, 0.1319]]}}, "notes_on_the_results": {"notes": ["Through its 12 O, Sr1 shares faces with 6 La, 7 Co and 1 Fe, and corners with 9 Sr and 3 La. Through its 12 O, Sr2 shares faces with 6 La, 5 Co and 3 Fe, and corners with 9 Sr and 3 La. Through its 12 O, La1 shares faces with 3 Sr, 3 La and 8 Co, and corners with 3 Sr and 9 La. Through its 12 O, La2 shares faces with 6 Sr, 5 Co and 3 Fe, and corners with 12 La. Through its 12 O, La3 shares faces with 3 Sr, 3 La, 7 Co and 1 Fe, and corners with 3 Sr and 9 La. Through its 6 O, each Co shares faces with 2 to 4 Sr and 4 to 6 La, and corners with 3 to 6 Co (Co–O–Co 177 to 180°) and 0 to 3 Fe. Through its 6 O, Fe shares faces with 4 Sr and 4 La, and corners with 6 Co.", "The Co and Fe ions lie on a symmetry axis and, by a rough count from the net moment, may have their d level partly filled, and no run started from a Jahn–Teller distortion that alternates from ion to ion. So r²SCAN+U could have missed a gap that needs such a distortion, or an order of the orbitals or charges.", "Occupations of the d shells' natural orbitals, out of 1 for each spin, with U = 2.3 eV on Co and 2.5 eV on Fe: Co1, majority 1.00 × 3, 0.78 × 2 and minority 0.99 × 2, 0.23 × 2, 0.12; Co2, majority 1.00 × 3, 0.73 × 2 and minority 0.99 × 2, 0.26 × 2, 0.14; Co3, majority 1.00 × 3, 0.73 × 2 and minority 0.99 × 2, 0.25 × 2, 0.14; Co4, majority 1.00 × 3, 0.78 × 2 and minority 0.99 × 2, 0.22 × 2, 0.12. Other sites are left out.", "The electrons with a U may settle in several states, and this is the lowest that a search found in this cell.", "The crystal comes out as a metal with its U, which suits insulators: a U favours moments, and an order of charges or orbitals that would open a gap can be missed."]}, "run_times": {"relaxation_and_ground_state": ["The learned potential PET-OMat, first guess at the structure, which DFT may not use (25 atoms): 9 s on 4 vCPUs (AMD EPYC).", "r²SCAN+U single point, 20 runs (25 atoms): from 12 s (25 k-points, spin-polarised, light settings) to 6.2 min (32 k-points, spin-polarised) on 4 vCPUs, summing to 32 min.", "r²SCAN+U single point, 48 runs (spin-polarised): from 14 s (25 atoms, 100 k-points, light settings) to 3.1 min (50 atoms, 64 k-points, light settings) on 16 vCPUs (AMD EPYC), summing to 49 min.", "r²SCAN+U search for the lowest filling of the orbitals, 3 runs (25 atoms, 16 k-points, spin-polarised, light settings): 28 s to 16 min each on 4 vCPUs, summing to 28 min.", "r²SCAN+U relaxation, 8 runs (spin-polarised): from 53 s (25 atoms, 196 k-points, 6 steps) to 13 min (25 atoms, 196 k-points, 17 steps) on 16 vCPUs (AMD EPYC), summing to 27 min.", "r²SCAN+U single point, 9 runs (spin-polarised, light settings): from 34 s (25 atoms, 100 k-points) to 4.5 min (50 atoms, 49 k-points) on 16 vCPUs (AMD EPYC), summing to 13 min.", "r²SCAN+U single point (100 atoms, 64 k-points, spin-polarised, light settings): 9.9 min on 32 vCPUs (AMD EPYC).", "r²SCAN+U single point with band energies, 2 runs (25 atoms, 392 k-points, spin-polarised): 47 s (bands at 14 k-points) and 78 s (bands at 88 k-points) on 16 vCPUs (AMD EPYC).", "Together these used 33 vCPU-hours."]}}